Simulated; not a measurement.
{"formula": "Sr4Bi2O", "space_group": "I4/mmm", "property": "band gap under pressure", "method": {"name": "r²SCAN+rVV10, from cells of slightly less and more volume with the shape and atoms relaxed, at 0 K", "program": "dft", "known_error": "In our tests of r²SCAN on nine mostly stiff crystals without moments, the gap's dE/d ln V was on average 1.0 eV from the measured one and its dE/dP 7 meV per GPa, though a soft crystal's error per GPa can be many times that."}, "notes": ["The slopes leave out spin–orbit coupling, which can change them.", "The remaining notes are on the crystal's structure and ground state.", "Without spin–orbit coupling, the gap in r²SCAN+rVV10 of a compound of Pb, Bi or Po can be far wider than the real one, as it is in PbTe and Bi₂Te₃.", "With spin–orbit coupling a gap in r²SCAN+rVV10 is usually too narrow, so it needn't be nearer the real one than the gap without."], "structure": {"cell": {"a": 5, "c": 17.447}, "sites": [["Sr", "4c", 0, 0.5, 0], ["Sr", "4e", 0, 0, 0.1669], ["Bi", "4e", 0, 0, 0.361], ["O", "2a", 0, 0, 0]], "relaxed_in": "r²SCAN+rVV10", "starting_structure": "a calculated one from the Open Quantum Materials Database"}, "values": {"gap_slope_with_pressure_meV_per_GPa": -35.2, "gap_slope_with_log_volume_eV": 1.53, "least_direct_gap_slope_with_log_volume_eV": 1.42, "hydrostatic_bulk_modulus_GPa": 43.3}, "ground_state": {"method": "r²SCAN+rVV10", "program": "dft", "energy_above_hull_meV_per_atom": 0, "band_gap_eV": 1.22, "band_gap_with_spin_orbit_eV": 0.71, "magnetic_order": "none"}, "notes_on_the_results": {"notes": ["With 2% less and more volume (steps of 0.02 in ln V), and the shape and atoms relaxed, the pressure changes by +0.90 and −0.83 GPa, which is a bulk modulus of 43.3 GPa. Each 1% of volume changes a by 0.31% and c by 0.38%.", "The r²SCAN+rVV10 gap changes by −31 meV when squeezed and by +30 meV when stretched, so dE/d ln V is 1.53 eV and dE/dP is −35.2 meV per GPa.", "The least direct gap changes by −29 meV when squeezed and by +27 meV when stretched, so its dE/d ln V is 1.42 eV and its dE/dP is −32.8 meV per GPa."]}, "run_times": {"this_property": ["r²SCAN+rVV10 relaxation in a fixed cell, 5 runs (7 atoms, 243 k-points): from 7 s (1 step) to 24 s (3 steps) on 16 vCPUs, summing to 60 s.", "r²SCAN+rVV10 single point with band energies, 3 runs (7 atoms, 75 k-points, bands at 30 k-points): 11 to 17 s each on 4 vCPUs (AMD EPYC), summing to 39 s.", "Together these used 19 vCPU-minutes."]}}